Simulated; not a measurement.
{"material": "amorphous Fe₇₄Si₁₃B₉Zr₃Cu₁", "nominal_atomic_percent": {"B": 9.0, "Cu": 1.0, "Fe": 74.0, "Si": 13.0, "Zr": 3.0}, "how_its_cells_were_made": "The learned potential PET-OMat-S 1.0 cooled 4 melts of about 100 atoms (starting temperature 2500 to 2800 K) at 70 to 78 K/ps, with its pressure corrected to DFT's, to 45% of their starting temperature, and then to 300 K in a few ps. VASP, in r²SCAN at one k-point, with collinear spin from a ferromagnetic start, then relaxed each glass's atoms and volume at 0 K. So fast a quench leaves more disorder than a real glass has, and the composition may really crystallise or unmix.", "cell": "Number 2 of 4. One cell's values scatter about the glass's.", "atoms_in_the_cell": {"B": 9, "Cu": 1, "Fe": 74, "Si": 13, "Zr": 3}, "structure": {"method": "A learned potential's quench, relaxed in r²SCAN by VASP.", "cubic_cell_side_angstrom": 10.502, "positions_angstrom": {"B": [[0.3, 0.21, 10.48], [4.89, 5.83, 3.14], [1.99, 2.36, 0.84], [2.82, 1.32, 2.07], [9.84, 9.0, 5.15], [4.81, 7.24, 2.06], [10.33, 1.32, 4.06], [8.01, 0.38, 7.5], [5.59, 1.35, 9.94]], "Cu": [[8.85, 4.71, 6.57]], "Fe": [[6.24, 2.33, 5.09], [8.28, 4.86, 0.15], [6.44, 10.4, 8.89], [6.09, 5.78, 1.17], [8.12, 8.7, 9.98], [8.55, 1.13, 2.94], [10.33, 2.73, 5.64], [6.3, 2.16, 2.6], [2.55, 4.43, 0.25], [6.01, 8.56, 0.97], [1.02, 2.01, 9.55], [5.18, 6.08, 5.18], [5.04, 8.51, 8.0], [4.34, 7.08, 10.3], [3.26, 7.15, 6.47], [0.17, 3.51, 0.83], [2.51, 5.73, 4.4], [4.31, 3.86, 4.16], [7.11, 0.29, 0.68], [7.93, 2.48, 6.83], [3.39, 8.6, 1.38], [3.24, 5.88, 1.98], [0.65, 0.09, 5.7], [0.02, 3.25, 3.24], [7.09, 6.65, 6.78], [0.57, 5.27, 9.78], [7.82, 8.77, 5.1], [1.19, 7.94, 5.15], [4.04, 2.16, 6.14], [2.52, 9.89, 3.18], [5.54, 8.49, 5.59], [2.8, 6.07, 8.68], [9.53, 7.15, 6.03], [10.11, 7.12, 0.86], [9.7, 9.34, 7.2], [7.62, 1.98, 9.1], [6.62, 6.85, 9.46], [10.42, 5.37, 4.5], [9.14, 1.7, 0.51], [8.35, 3.34, 4.41], [7.54, 9.4, 2.76], [9.32, 9.7, 1.25], [2.42, 0.22, 0.24], [9.5, 7.6, 3.39], [5.42, 2.69, 8.19], [7.46, 8.79, 7.53], [3.93, 2.29, 0.15], [6.52, 7.19, 3.34], [2.98, 3.41, 8.53], [0.33, 8.67, 9.68], [10.42, 9.88, 3.45], [4.72, 0.47, 1.55], [7.12, 4.52, 8.53], [6.33, 4.33, 6.18], [3.71, 7.64, 3.99], [3.72, 0.9, 8.46], [2.42, 3.36, 2.56], [8.73, 0.52, 5.39], [9.58, 3.52, 8.79], [0.66, 1.17, 1.93], [1.81, 1.98, 6.94], [6.53, 4.48, 3.34], [1.48, 7.52, 2.86], [2.78, 8.62, 9.09], [1.27, 10.42, 8.32], [6.42, 3.12, 0.36], [3.71, 4.55, 6.54], [1.9, 1.47, 4.18], [6.02, 0.35, 6.6], [0.81, 5.42, 2.08], [8.83, 5.42, 2.53], [4.85, 4.64, 9.77], [9.16, 0.09, 9.24], [4.25, 1.3, 3.76]], "Si": [[8.3, 3.3, 1.98], [1.05, 9.23, 1.38], [1.91, 6.97, 0.31], [4.66, 3.93, 1.77], [7.91, 7.27, 1.35], [4.56, 9.73, 10.07], [7.96, 5.87, 4.72], [10.03, 1.38, 7.5], [5.07, 6.04, 7.78], [5.02, 9.27, 3.12], [6.53, 0.24, 4.3], [1.17, 7.92, 7.5], [2.01, 3.56, 5.05]], "Zr": [[1.01, 5.12, 6.99], [9.16, 6.62, 8.6], [3.21, 9.91, 6.06]]}}, "density": {"method": "The volume that VASP's r²SCAN gave after the learned potential's quench.", "known_error": "Against 31 measured amorphous metals it was 3% high on average, and its root-mean-square error in a change was 9%.", "g_per_cm3": 7.07}}